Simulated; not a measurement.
{"formula": "Cs2CaInSb2", "space_group": "Ibam", "property": "electric field gradients and quadrupole couplings", "method": {"name": "r²SCAN+rVV10", "program": "dft", "known_error": "In our tests on 74 crystals, 83 quadrupole couplings of various elements lay typically 10% from the measured ones, and within 25% four times in five, though small ones can be far off."}, "notes": ["The gradients are for atoms at rest. Vzz is the tensor's principal value of largest size. A coupling is the size of eQVzz/h, for the isotope's tabulated quadrupole moment Q (Stone, IAEA, INDC(NDS)-0833, 2021).", "Spin–orbit coupling is left out, which can move the gradients at and beside In and Sb. In our tests it moved some heavy elements' by next to nothing, and Bi's in Bi₂Se₃ by over half."], "caution": "Some of these results are doubtful; see the notes after them.", "values": {"sites": {"Cs": {"Vzz_1e21_V_per_m2": 2.73, "asymmetry": 0.94, "isotope": "133Cs", "quadrupole_coupling_size_MHz": 0.226, "highest_NQR_line_MHz": 0.044}, "Ca": {"Vzz_1e21_V_per_m2": -1.34, "asymmetry": 0.95, "isotope": "43Ca", "quadrupole_coupling_size_MHz": 1.33, "highest_NQR_line_MHz": 0.257}, "In": {"Vzz_1e21_V_per_m2": -3.26, "asymmetry": 0.37, "isotope": "115In", "quadrupole_coupling_size_MHz": 60.8, "highest_NQR_line_MHz": 10.0}, "Sb": {"Vzz_1e21_V_per_m2": 21.5, "asymmetry": 0.95, "Vzz_axis": "at 38° to its shortest bond (to In)", "isotope": "121Sb", "quadrupole_coupling_size_MHz": 282, "highest_NQR_line_MHz": 75.2}}}, "structure": {"cell": {"a": 7.305, "b": 17.469, "c": 7.57}, "sites": [["Cs", "8j", 0.2397, 0.3219, 0], ["Ca", "4a", 0, 0, 0.25], ["In", "4b", 0.5, 0, 0.25], ["Sb", "8j", 0.2453, 0.5962, 0]], "relaxed_in": "r²SCAN+rVV10", "starting_structure": "a calculated one from the Alexandria database"}, "ground_state": {"method": "r²SCAN+rVV10", "program": "dft", "energy_above_hull_meV_per_atom": 64, "magnetic_order": "none"}, "notes_on_the_results": {"notes": ["By Löwdin's projections, Sb's p orbital along the axis of Vzz holds 1.13 electrons, and the two across it 1.35 each on average. These counts move charge from anions to cations, so they compare only between sites with like neighbours, and to about 0.03 electron. In our tests such counts followed large changes of a gradient, but not always those of about 10%.", "At Cs, Ca and In, a coarser mesh of k-points may change the gradient by up to a quarter, or by 0.04 × 10²¹ V/m² where it is small.", "Where the asymmetry is near 1, Vzz's sign and axis say little."]}, "run_times": {"this_property": ["r²SCAN+rVV10 single point with electric field gradients, 2 runs (12 atoms): 23 s (200 k-points) and 28 s (432 k-points) on 16 vCPUs (Intel Xeon).", "r²SCAN+rVV10 single point (12 atoms, 200 k-points): 47 s on 16 vCPUs (Intel Xeon).", "Together these used 26 vCPU-minutes."]}}